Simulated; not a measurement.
{"series": "on several surfaces: Sn(NMe₂)₄ binds at X–H and loses NMe₂ as HNMe₂", "what_changes": "the surface", "about": "These values are gathered from the members' own records, and the series may have further members that aren't given here. A pair of members is compared in the methods that have both. The methods disagree on it if two put it in opposite orders, each by more than any stated margin, and it's otherwise too close to tell if one is within that margin. Signs are counted likewise. A percentage is null where the mean size is within the margin. Agreement between methods doesn't show that they're right.", "quantities": [{"quantity": "the barrier from the lowest earlier minimum on the surface to the saddle, in eV"}, {"quantity": "the largest rise on the whole way from the reactants to the products, any desorption included, in eV", "methods_and_checks": [{"for": ["AlN(10-10), with one NH₂ on each top Al and one H on each top N", "Ge(100)-(2×1), with one OH and one H on each dimer, and every OH on the same side of the row", "Si(100)-(2×1), with one OH and one H on each dimer, and every OH on the same side of the row", "TiN(111), with a full layer of NH in the places of the next N", "amorphous SiO₂ with 4.1 OH per nm²", "hydroxylated anatase TiO₂(001), with 4.7 terminal OH per nm²", "hydroxylated bixbyite In₂O₃(111), with 3.4 bridging OH per nm²", "hydroxylated monoclinic HfO₂(-111), with 2.3 terminal OH and 2.3 bridging OH per nm²", "hydroxylated monoclinic HfO₂(-111), with 2.3 terminal OH, 2.3 bridging OH and 2.3 H₂O per nm²", "hydroxylated monoclinic HfO₂(001), with 7.6 bridging OH per nm²", "hydroxylated monoclinic ZrO₂(-111), with 2.3 terminal OH, 2.3 bridging OH and 2.3 H₂O per nm²", "hydroxylated rutile SnO₂(110), with 4.7 terminal OH and 4.7 bridging OH per nm²", "hydroxylated wurtzite ZnO(0001), with 5.6 bridging OH per nm²", "hydroxylated wurtzite ZnO(10-10), with 3.0 terminal OH, 3.0 bridging OH and 3.0 H₂O per nm²", "α-cristobalite SiO₂(101) with 4.9 NH₂ per nm²", "α-cristobalite SiO₂(101) with 4.9 single silanols per nm²", "β-Si₃N₄(0001) with 6.0 NH₂ and 6.0 NH per nm²"], "about": "Plane-wave PAW DFT on slabs in the DFT code, with no zero-point terms. A learned potential proposed the structures, r²SCAN+rVV10 converged them, and any other method is a single point on those. This sort of step missed our check against measurements. Against 4 measured apparent activation energies, of silanes with silica's OH and of water with Al–CH₃, with zero-point terms added, r²SCAN+rVV10 was off by 0.27 eV on average (31% of their mean size), and too low in 2. On the same structures the error was 0.26 eV (30%) in HSE06-D3(BJ), 0.28 eV (33%) in rev-vdW-DF2, 0.48 eV (56%) in RPBE. Of 5 differences over 0.3 eV between those cases, r²SCAN+rVV10 had the right sign in 3, and was off by 0.45 eV (55%) on average. One reference was measured in supercritical CO₂, and one is our slope through two measured rates. No barrier of a metal precursor, or on a nitride, was checked. As a rough test of energies, one molecule's ligand exchanges in r²SCAN+rVV10 released this share of a whole cycle's measured heat, which includes the film's condensation: 72% for Al₂O₃. RPBE has no dispersion term, so can put a state that dispersion binds, as it does a large adsorbed molecule, far too high. The methods' agreement is therefore also counted without it."}, {"for": ["Ge(100)-(2×1), with one H on each dimer atom", "Si(100)-(2×1), with one H on each dimer atom"], "about": "Plane-wave PAW DFT on slabs in the DFT code, with no zero-point terms. A learned potential proposed the structures, r²SCAN+rVV10 converged them, and any other method is a single point on those. This sort of step hasn't been checked against measurements. Where 17 of our saddles' energies from the gas were set against experiments, mostly for small molecules on silicon and metals, r²SCAN+rVV10 was off by 0.38 eV on average (70% of their mean size), and too low in 16. On the same structures the error was 0.30 eV (55%) in rev-vdW-DF2, 0.28 eV (51%) in RPBE. RPBE has no dispersion term, so can put a state that dispersion binds, as it does a large adsorbed molecule, far too high. The methods' agreement is therefore also counted without it. A value “on a cluster” is a hybrid's on the slab, corrected to the named method on a cluster that is cut from it, and so isn't independent of that hybrid's."}, {"for": ["Si₀.₅Ge₀.₅(100)-(2×1), with one H on each dimer atom"], "about": "Plane-wave PAW DFT on slabs in the DFT code, with no zero-point terms. A learned potential proposed the structures, r²SCAN+rVV10 converged them, and any other method is a single point on those. This sort of step hasn't been checked against measurements. Where 17 of our saddles' energies from the gas were set against experiments, mostly for small molecules on silicon and metals, r²SCAN+rVV10 was off by 0.38 eV on average (70% of their mean size), and too low in 16. On the same structures the error was 0.30 eV (55%) in rev-vdW-DF2, 0.28 eV (51%) in RPBE. RPBE has no dispersion term, so can put a state that dispersion binds, as it does a large adsorbed molecule, far too high. The methods' agreement is therefore also counted without it."}], "members": [{"member": "AlN(10-10), with one NH₂ on each top Al and one H on each top N", "note": "Its own record lists a doubt.", "r²SCAN+rVV10": 0.78, "HSE06-D3(BJ)": 0.98, "rev-vdW-DF2": 1.02, "RPBE": 3.08, "ωB97M-V": 1.01}, {"member": "Ge(100)-(2×1), with one H on each dimer atom", "r²SCAN+rVV10": 0.3, "HSE06-D3(BJ)": 0.23, "RPBE": 0.95, "ωB97M-V on a cluster": 0.41}, {"member": "Ge(100)-(2×1), with one OH and one H on each dimer, and every OH on the same side of the row", "r²SCAN+rVV10": 0.46, "HSE06-D3(BJ)": 0.31, "rev-vdW-DF2": 0.33, "RPBE": 0.77, "ωB97M-V": 0.39}, {"member": "Si(100)-(2×1), with one H on each dimer atom", "r²SCAN+rVV10": 0.51, "HSE06-D3(BJ)": 0.5, "rev-vdW-DF2": 0.44, "RPBE": 1.01, "ωB97M-V on a cluster": 0.75}, {"member": "Si(100)-(2×1), with one OH and one H on each dimer, and every OH on the same side of the row", "note": "Its own record lists a doubt.", "r²SCAN+rVV10": 0.59, "HSE06-D3(BJ)": 0.44, "rev-vdW-DF2": 0.47, "RPBE": 0.47, "ωB97M-V": 0.56}, {"member": "Si₀.₅Ge₀.₅(100)-(2×1), with one H on each dimer atom", "note": "Its own record lists a doubt. Its saddle is very loose, or another motion's.", "r²SCAN+rVV10": 0.49, "HSE06-D3(BJ)": 0.49, "rev-vdW-DF2": 0.38, "RPBE": 1.02, "ωB97M-V": 0.76}, {"member": "TiN(111), with a full layer of NH in the places of the next N", "note": "Its own record lists a doubt.", "r²SCAN+rVV10": 0.87, "rev-vdW-DF2": 0.77, "RPBE": 1.74}, {"member": "amorphous SiO₂ with 4.1 OH per nm²", "note": "A path with no barrier was found. The rise from the adsorbed complex is unknown."}, {"member": "hydroxylated anatase TiO₂(001), with 4.7 terminal OH per nm²", "note": "Other bonds changed too, so its value isn't this step's."}, {"member": "hydroxylated bixbyite In₂O₃(111), with 3.4 bridging OH per nm²", "note": "Its own record lists a doubt. DFT also found a path with no barrier, whose end or products lie higher.", "r²SCAN+rVV10": 0.39, "HSE06-D3(BJ)": 0.32, "rev-vdW-DF2": 0.27, "RPBE": 1.17}, {"member": "hydroxylated monoclinic HfO₂(-111), with 2.3 terminal OH and 2.3 bridging OH per nm²", "note": "Its own record lists a doubt. Its largest rise ends at a product far above its lowest.", "r²SCAN+rVV10": 0.65, "HSE06-D3(BJ)": 0.65, "rev-vdW-DF2": 0.59, "RPBE": 1.3, "ωB97M-V": 0.65}, {"member": "hydroxylated monoclinic HfO₂(-111), with 2.3 terminal OH, 2.3 bridging OH and 2.3 H₂O per nm²", "note": "Its own record lists a doubt. Its largest rise ends at a product far above its lowest.", "r²SCAN+rVV10": 1.37, "HSE06-D3(BJ)": 1.08, "rev-vdW-DF2": 0.96, "RPBE": 2.31, "ωB97M-V": 1.52}, {"member": "hydroxylated monoclinic HfO₂(001), with 7.6 bridging OH per nm²", "note": "Its own record lists a doubt. Its largest rise ends at a product far above its lowest.", "r²SCAN+rVV10": 0.66, "HSE06-D3(BJ)": 0.58, "rev-vdW-DF2": 0.57, "RPBE": 1.23, "ωB97M-V": 0.59}, {"member": "hydroxylated monoclinic ZrO₂(-111), with 2.3 terminal OH, 2.3 bridging OH and 2.3 H₂O per nm²", "note": "Its own record lists a doubt. Its largest rise ends at a product far above its lowest.", "r²SCAN+rVV10": 1.07, "HSE06-D3(BJ)": 0.91, "rev-vdW-DF2": 0.9, "RPBE": 0.98, "ωB97M-V": 1.05}, {"member": "hydroxylated rutile SnO₂(110), with 4.7 terminal OH and 4.7 bridging OH per nm²", "note": "Its own record lists a doubt. DFT also found a path with no barrier, whose end or products lie higher.", "r²SCAN+rVV10": 0.83, "HSE06-D3(BJ)": 0.72, "rev-vdW-DF2": 0.7, "RPBE": 0.76}, {"member": "hydroxylated wurtzite ZnO(0001), with 5.6 bridging OH per nm²", "note": "Its own record lists a doubt.", "r²SCAN+rVV10": 0.63, "HSE06-D3(BJ)": 0.58, "rev-vdW-DF2": 0.59, "RPBE": 0.75}, {"member": "hydroxylated wurtzite ZnO(10-10), with 3.0 terminal OH, 3.0 bridging OH and 3.0 H₂O per nm²", "note": "Its own record lists a doubt.", "r²SCAN+rVV10": 0.37, "HSE06-D3(BJ)": 0.22, "rev-vdW-DF2": 0.31, "RPBE": 1.11}, {"member": "α-cristobalite SiO₂(101) with 4.9 NH₂ per nm²", "r²SCAN+rVV10": 0.59, "HSE06-D3(BJ)": 0.73, "rev-vdW-DF2": 0.7, "RPBE": 1.59, "ωB97M-V": 0.77}, {"member": "α-cristobalite SiO₂(101) with 4.9 single silanols per nm²", "note": "A path with no barrier was found. The rise from the adsorbed complex is unknown."}, {"member": "β-Si₃N₄(0001) with 6.0 NH₂ and 6.0 NH per nm²", "note": "Its own record lists a doubt.", "r²SCAN+rVV10": 1.0, "HSE06-D3(BJ)": 1.09, "rev-vdW-DF2": 1.05, "RPBE": 2.13, "ωB97M-V": 1.19}]}, {"quantity": "the saddle's energy from the gas, in eV", "methods_and_checks": [{"for": ["AlN(10-10), with one NH₂ on each top Al and one H on each top N", "Ge(100)-(2×1), with one OH and one H on each dimer, and every OH on the same side of the row", "Si(100)-(2×1), with one OH and one H on each dimer, and every OH on the same side of the row", "TiN(111), with a full layer of NH in the places of the next N", "amorphous SiO₂ with 4.1 OH per nm²", "hydroxylated anatase TiO₂(001), with 4.7 terminal OH per nm²", "hydroxylated bixbyite In₂O₃(111), with 3.4 bridging OH per nm²", "hydroxylated monoclinic HfO₂(-111), with 2.3 terminal OH and 2.3 bridging OH per nm²", "hydroxylated monoclinic HfO₂(-111), with 2.3 terminal OH, 2.3 bridging OH and 2.3 H₂O per nm²", "hydroxylated monoclinic HfO₂(001), with 7.6 bridging OH per nm²", "hydroxylated monoclinic ZrO₂(-111), with 2.3 terminal OH, 2.3 bridging OH and 2.3 H₂O per nm²", "hydroxylated rutile SnO₂(110), with 4.7 terminal OH and 4.7 bridging OH per nm²", "hydroxylated wurtzite ZnO(0001), with 5.6 bridging OH per nm²", "hydroxylated wurtzite ZnO(10-10), with 3.0 terminal OH, 3.0 bridging OH and 3.0 H₂O per nm²", "α-cristobalite SiO₂(101) with 4.9 NH₂ per nm²", "α-cristobalite SiO₂(101) with 4.9 single silanols per nm²", "β-Si₃N₄(0001) with 6.0 NH₂ and 6.0 NH per nm²"], "about": "Plane-wave PAW DFT on slabs in the DFT code, with no zero-point terms. A learned potential proposed the structures, r²SCAN+rVV10 converged them, and any other method is a single point on those. This sort of step missed our check against measurements. Against 4 measured apparent activation energies, of silanes with silica's OH and of water with Al–CH₃, with zero-point terms added, r²SCAN+rVV10 was off by 0.27 eV on average (31% of their mean size), and too low in 2. On the same structures the error was 0.26 eV (30%) in HSE06-D3(BJ), 0.28 eV (33%) in rev-vdW-DF2, 0.48 eV (56%) in RPBE. Of 5 differences over 0.3 eV between those cases, r²SCAN+rVV10 had the right sign in 3, and was off by 0.45 eV (55%) on average. One reference was measured in supercritical CO₂, and one is our slope through two measured rates. No barrier of a metal precursor, or on a nitride, was checked. As a rough test of energies, one molecule's ligand exchanges in r²SCAN+rVV10 released this share of a whole cycle's measured heat, which includes the film's condensation: 72% for Al₂O₃. RPBE has no dispersion term, so can put a state that dispersion binds, as it does a large adsorbed molecule, far too high. The methods' agreement is therefore also counted without it."}, {"for": ["Ge(100)-(2×1), with one H on each dimer atom", "Si(100)-(2×1), with one H on each dimer atom"], "about": "Plane-wave PAW DFT on slabs in the DFT code, with no zero-point terms. A learned potential proposed the structures, r²SCAN+rVV10 converged them, and any other method is a single point on those. This sort of step hasn't been checked against measurements. Where 17 of our saddles' energies from the gas were set against experiments, mostly for small molecules on silicon and metals, r²SCAN+rVV10 was off by 0.38 eV on average (70% of their mean size), and too low in 16. On the same structures the error was 0.30 eV (55%) in rev-vdW-DF2, 0.28 eV (51%) in RPBE. RPBE has no dispersion term, so can put a state that dispersion binds, as it does a large adsorbed molecule, far too high. The methods' agreement is therefore also counted without it. A value “on a cluster” is a hybrid's on the slab, corrected to the named method on a cluster that is cut from it, and so isn't independent of that hybrid's."}, {"for": ["Si₀.₅Ge₀.₅(100)-(2×1), with one H on each dimer atom"], "about": "Plane-wave PAW DFT on slabs in the DFT code, with no zero-point terms. A learned potential proposed the structures, r²SCAN+rVV10 converged them, and any other method is a single point on those. This sort of step hasn't been checked against measurements. Where 17 of our saddles' energies from the gas were set against experiments, mostly for small molecules on silicon and metals, r²SCAN+rVV10 was off by 0.38 eV on average (70% of their mean size), and too low in 16. On the same structures the error was 0.30 eV (55%) in rev-vdW-DF2, 0.28 eV (51%) in RPBE. RPBE has no dispersion term, so can put a state that dispersion binds, as it does a large adsorbed molecule, far too high. The methods' agreement is therefore also counted without it."}], "members": [{"member": "AlN(10-10), with one NH₂ on each top Al and one H on each top N", "note": "Its own record lists a doubt.", "r²SCAN+rVV10": -0.09, "HSE06-D3(BJ)": 0.03, "rev-vdW-DF2": 0.28, "RPBE": 3.08, "ωB97M-V": 0.07}, {"member": "Ge(100)-(2×1), with one H on each dimer atom", "r²SCAN+rVV10": -0.54, "HSE06-D3(BJ)": -0.65, "rev-vdW-DF2": -0.49, "RPBE": 0.95, "ωB97M-V on a cluster": -0.43}, {"member": "Ge(100)-(2×1), with one OH and one H on each dimer, and every OH on the same side of the row", "r²SCAN+rVV10": -1.15, "HSE06-D3(BJ)": -1.11, "rev-vdW-DF2": -0.98, "RPBE": 0.77, "ωB97M-V": -1.02}, {"member": "Si(100)-(2×1), with one H on each dimer atom", "r²SCAN+rVV10": -0.14, "HSE06-D3(BJ)": -0.3, "rev-vdW-DF2": -0.16, "RPBE": 1.01, "ωB97M-V on a cluster": -0.02}, {"member": "Si(100)-(2×1), with one OH and one H on each dimer, and every OH on the same side of the row", "note": "Its own record lists a doubt.", "r²SCAN+rVV10": -1.17, "HSE06-D3(BJ)": -1.16, "rev-vdW-DF2": -1.1, "RPBE": 0.47, "ωB97M-V": -1.05}, {"member": "Si₀.₅Ge₀.₅(100)-(2×1), with one H on each dimer atom", "note": "Its own record lists a doubt. Its saddle is very loose, or another motion's.", "r²SCAN+rVV10": -0.18, "HSE06-D3(BJ)": -0.34, "RPBE": 1.02, "ωB97M-V": -0.06}, {"member": "TiN(111), with a full layer of NH in the places of the next N", "note": "Only a part of the step has a saddle."}, {"member": "amorphous SiO₂ with 4.1 OH per nm²", "note": "A path with no barrier was found."}, {"member": "hydroxylated anatase TiO₂(001), with 4.7 terminal OH per nm²", "note": "Its own record lists a doubt. Its path starts with one bond already parted, for which no saddle was located.", "r²SCAN+rVV10": -1.65, "HSE06-D3(BJ)": -1.62, "rev-vdW-DF2": -1.48, "RPBE": 0.19, "ωB97M-V": -1.47}, {"member": "hydroxylated bixbyite In₂O₃(111), with 3.4 bridging OH per nm²", "note": "Its own record lists a doubt. DFT also found a path with no barrier, whose end or products lie higher.", "r²SCAN+rVV10": -1.83, "HSE06-D3(BJ)": -1.74, "rev-vdW-DF2": -1.3, "RPBE": 1.17}, {"member": "hydroxylated monoclinic HfO₂(-111), with 2.3 terminal OH and 2.3 bridging OH per nm²", "note": "Its own record lists a doubt. Its largest rise ends at a product far above its lowest.", "r²SCAN+rVV10": -2.33, "HSE06-D3(BJ)": -2.25, "rev-vdW-DF2": -1.76, "RPBE": 1.3, "ωB97M-V": -2.26}, {"member": "hydroxylated monoclinic HfO₂(-111), with 2.3 terminal OH, 2.3 bridging OH and 2.3 H₂O per nm²", "note": "Its own record lists a doubt. Its largest rise ends at a product far above its lowest.", "HSE06-D3(BJ)": -1.31, "rev-vdW-DF2": -1.0, "RPBE": 1.04, "ωB97M-V": -1.07}, {"member": "hydroxylated monoclinic HfO₂(001), with 7.6 bridging OH per nm²", "note": "Its own record lists a doubt. Its largest rise ends at a product far above its lowest.", "r²SCAN+rVV10": -2.13, "HSE06-D3(BJ)": -2.09, "rev-vdW-DF2": -1.66, "RPBE": 1.23}, {"member": "hydroxylated monoclinic ZrO₂(-111), with 2.3 terminal OH, 2.3 bridging OH and 2.3 H₂O per nm²", "note": "Its own record lists a doubt. Its largest rise ends at a product far above its lowest.", "HSE06-D3(BJ)": -1.34, "rev-vdW-DF2": -1.02, "RPBE": 0.98, "ωB97M-V": -1.08}, {"member": "hydroxylated rutile SnO₂(110), with 4.7 terminal OH and 4.7 bridging OH per nm²", "note": "Its own record lists a doubt. DFT also found a path with no barrier, whose end or products lie higher.", "r²SCAN+rVV10": -0.99, "HSE06-D3(BJ)": -1.02, "rev-vdW-DF2": -0.92, "RPBE": 0.47}, {"member": "hydroxylated wurtzite ZnO(0001), with 5.6 bridging OH per nm²", "note": "Its own record lists a doubt.", "r²SCAN+rVV10": -2.46, "HSE06-D3(BJ)": -2.33, "rev-vdW-DF2": -1.9, "RPBE": 0.75}, {"member": "hydroxylated wurtzite ZnO(10-10), with 3.0 terminal OH, 3.0 bridging OH and 3.0 H₂O per nm²", "note": "Its own record lists a doubt.", "r²SCAN+rVV10": -1.44, "HSE06-D3(BJ)": -1.22, "rev-vdW-DF2": -1.03, "RPBE": 1.09}, {"member": "α-cristobalite SiO₂(101) with 4.9 NH₂ per nm²", "r²SCAN+rVV10": -0.29, "rev-vdW-DF2": -0.1, "RPBE": 1.59, "ωB97M-V": -0.13}, {"member": "α-cristobalite SiO₂(101) with 4.9 single silanols per nm²", "note": "A path with no barrier was found."}, {"member": "β-Si₃N₄(0001) with 6.0 NH₂ and 6.0 NH per nm²", "note": "Its own record lists a doubt.", "r²SCAN+rVV10": 0.09, "HSE06-D3(BJ)": 0.13, "rev-vdW-DF2": 0.26, "RPBE": 2.13, "ωB97M-V": 0.25}]}, {"quantity": "the adsorption energy, in eV", "methods_and_checks": [{"for": ["AlN(10-10), with one NH₂ on each top Al and one H on each top N", "Ge(100)-(2×1), with one OH and one H on each dimer, and every OH on the same side of the row", "Si(100)-(2×1), with one OH and one H on each dimer, and every OH on the same side of the row", "TiN(111), with a full layer of NH in the places of the next N", "amorphous SiO₂ with 4.1 OH per nm²", "hydroxylated bixbyite In₂O₃(111), with 3.4 bridging OH per nm²", "hydroxylated monoclinic HfO₂(-111), with 2.3 terminal OH and 2.3 bridging OH per nm²", "hydroxylated monoclinic HfO₂(-111), with 2.3 terminal OH, 2.3 bridging OH and 2.3 H₂O per nm²", "hydroxylated monoclinic HfO₂(001), with 7.6 bridging OH per nm²", "hydroxylated monoclinic ZrO₂(-111), with 2.3 terminal OH, 2.3 bridging OH and 2.3 H₂O per nm²", "hydroxylated rutile SnO₂(110), with 4.7 terminal OH and 4.7 bridging OH per nm²", "hydroxylated wurtzite ZnO(0001), with 5.6 bridging OH per nm²", "hydroxylated wurtzite ZnO(10-10), with 3.0 terminal OH, 3.0 bridging OH and 3.0 H₂O per nm²", "α-cristobalite SiO₂(101) with 4.9 NH₂ per nm²", "α-cristobalite SiO₂(101) with 4.9 single silanols per nm²", "β-Si₃N₄(0001) with 6.0 NH₂ and 6.0 NH per nm²"], "about": "Plane-wave PAW DFT on slabs in the DFT code, with no zero-point terms. A learned potential proposed the structures, r²SCAN+rVV10 converged them, and any other method is a single point on those. This sort of step missed our check against measurements. Against 4 measured apparent activation energies, of silanes with silica's OH and of water with Al–CH₃, with zero-point terms added, r²SCAN+rVV10 was off by 0.27 eV on average (31% of their mean size), and too low in 2. On the same structures the error was 0.26 eV (30%) in HSE06-D3(BJ), 0.28 eV (33%) in rev-vdW-DF2, 0.48 eV (56%) in RPBE. Of 5 differences over 0.3 eV between those cases, r²SCAN+rVV10 had the right sign in 3, and was off by 0.45 eV (55%) on average. One reference was measured in supercritical CO₂, and one is our slope through two measured rates. No barrier of a metal precursor, or on a nitride, was checked. As a rough test of energies, one molecule's ligand exchanges in r²SCAN+rVV10 released this share of a whole cycle's measured heat, which includes the film's condensation: 72% for Al₂O₃. RPBE has no dispersion term, so can put a state that dispersion binds, as it does a large adsorbed molecule, far too high. The methods' agreement is therefore also counted without it."}, {"for": ["Ge(100)-(2×1), with one H on each dimer atom", "Si(100)-(2×1), with one H on each dimer atom"], "about": "Plane-wave PAW DFT on slabs in the DFT code, with no zero-point terms. A learned potential proposed the structures, r²SCAN+rVV10 converged them, and any other method is a single point on those. This sort of step hasn't been checked against measurements. Where 17 of our saddles' energies from the gas were set against experiments, mostly for small molecules on silicon and metals, r²SCAN+rVV10 was off by 0.38 eV on average (70% of their mean size), and too low in 16. On the same structures the error was 0.30 eV (55%) in rev-vdW-DF2, 0.28 eV (51%) in RPBE. RPBE has no dispersion term, so can put a state that dispersion binds, as it does a large adsorbed molecule, far too high. The methods' agreement is therefore also counted without it. A value “on a cluster” is a hybrid's on the slab, corrected to the named method on a cluster that is cut from it, and so isn't independent of that hybrid's."}, {"for": ["Si₀.₅Ge₀.₅(100)-(2×1), with one H on each dimer atom"], "about": "Plane-wave PAW DFT on slabs in the DFT code, with no zero-point terms. A learned potential proposed the structures, r²SCAN+rVV10 converged them, and any other method is a single point on those. This sort of step hasn't been checked against measurements. Where 17 of our saddles' energies from the gas were set against experiments, mostly for small molecules on silicon and metals, r²SCAN+rVV10 was off by 0.38 eV on average (70% of their mean size), and too low in 16. On the same structures the error was 0.30 eV (55%) in rev-vdW-DF2, 0.28 eV (51%) in RPBE. RPBE has no dispersion term, so can put a state that dispersion binds, as it does a large adsorbed molecule, far too high. The methods' agreement is therefore also counted without it."}], "members": [{"member": "AlN(10-10), with one NH₂ on each top Al and one H on each top N", "note": "Its own record lists a doubt.", "r²SCAN+rVV10": -0.87, "HSE06-D3(BJ)": -0.94, "rev-vdW-DF2": -0.73, "RPBE": 0.66, "ωB97M-V": -0.94}, {"member": "Ge(100)-(2×1), with one H on each dimer atom", "r²SCAN+rVV10": -0.72, "HSE06-D3(BJ)": -0.88, "rev-vdW-DF2": -0.61, "RPBE": 0.68, "ωB97M-V on a cluster": -0.84}, {"member": "Ge(100)-(2×1), with one OH and one H on each dimer, and every OH on the same side of the row", "r²SCAN+rVV10": -1.18, "HSE06-D3(BJ)": -1.19, "rev-vdW-DF2": -1.03, "RPBE": 0.55, "ωB97M-V": -1.13}, {"member": "Si(100)-(2×1), with one H on each dimer atom", "r²SCAN+rVV10": -0.64, "HSE06-D3(BJ)": -0.8, "rev-vdW-DF2": -0.6, "RPBE": 0.67, "ωB97M-V on a cluster": -0.77}, {"member": "Si(100)-(2×1), with one OH and one H on each dimer, and every OH on the same side of the row", "note": "Its own record lists a doubt.", "r²SCAN+rVV10": -1.25, "HSE06-D3(BJ)": -1.28, "rev-vdW-DF2": -1.2, "RPBE": 0.24, "ωB97M-V": -1.21}, {"member": "Si₀.₅Ge₀.₅(100)-(2×1), with one H on each dimer atom", "note": "Its own record lists a doubt.", "r²SCAN+rVV10": -0.67, "HSE06-D3(BJ)": -0.83, "rev-vdW-DF2": -0.59, "RPBE": 0.68, "ωB97M-V": -0.82}, {"member": "TiN(111), with a full layer of NH in the places of the next N", "note": "Its own record lists a doubt.", "r²SCAN+rVV10": -0.88, "rev-vdW-DF2": -0.75, "RPBE": 0.68}, {"member": "amorphous SiO₂ with 4.1 OH per nm²", "note": "It lies at whichever site of one amorphous patch its own search chose, so a difference from another member can be that of their sites.", "r²SCAN+rVV10": -1.62, "HSE06-D3(BJ)": -1.67, "rev-vdW-DF2": -1.58, "RPBE": -0.36, "ωB97M-V": -1.49}, {"member": "hydroxylated bixbyite In₂O₃(111), with 3.4 bridging OH per nm²", "note": "Its own record lists a doubt. In its adsorbed state a bond of the surface's own has already changed. ", "HSE06-D3(BJ)": -1.96, "rev-vdW-DF2": -1.44, "RPBE": 1.04}, {"member": "hydroxylated monoclinic HfO₂(-111), with 2.3 terminal OH and 2.3 bridging OH per nm²", "note": "Its own record lists a doubt. Its largest rise ends at a product far above its lowest.", "r²SCAN+rVV10": -2.39, "HSE06-D3(BJ)": -2.35, "rev-vdW-DF2": -1.82, "RPBE": 1.16, "ωB97M-V": -2.4}, {"member": "hydroxylated monoclinic HfO₂(-111), with 2.3 terminal OH, 2.3 bridging OH and 2.3 H₂O per nm²", "note": "Its own record lists a doubt. In its adsorbed state a bond of the surface's own has already changed. Its largest rise ends at a product far above its lowest.", "r²SCAN+rVV10": -1.61, "HSE06-D3(BJ)": -1.49, "rev-vdW-DF2": -1.04, "RPBE": 2.31, "ωB97M-V": -1.63}, {"member": "hydroxylated monoclinic HfO₂(001), with 7.6 bridging OH per nm²", "note": "Its own record lists a doubt. Its largest rise ends at a product far above its lowest.", "r²SCAN+rVV10": -2.14, "HSE06-D3(BJ)": -2.13, "rev-vdW-DF2": -1.67, "RPBE": 1.18, "ωB97M-V": -2.09}, {"member": "hydroxylated monoclinic ZrO₂(-111), with 2.3 terminal OH, 2.3 bridging OH and 2.3 H₂O per nm²", "note": "Its own record lists a doubt. Its largest rise ends at a product far above its lowest.", "r²SCAN+rVV10": -1.39, "HSE06-D3(BJ)": -1.45, "rev-vdW-DF2": -1.08, "RPBE": 0.87, "ωB97M-V": -1.23}, {"member": "hydroxylated rutile SnO₂(110), with 4.7 terminal OH and 4.7 bridging OH per nm²", "note": "Its own record lists a doubt.", "r²SCAN+rVV10": -1.09, "HSE06-D3(BJ)": -1.13, "rev-vdW-DF2": -0.81, "RPBE": 0.76}, {"member": "hydroxylated wurtzite ZnO(0001), with 5.6 bridging OH per nm²", "note": "Its own record lists a doubt. In its adsorbed state a bond of the surface's own has already changed.", "r²SCAN+rVV10": -2.88, "HSE06-D3(BJ)": -2.76, "rev-vdW-DF2": -2.24, "RPBE": 0.43}, {"member": "hydroxylated wurtzite ZnO(10-10), with 3.0 terminal OH, 3.0 bridging OH and 3.0 H₂O per nm²", "note": "Its own record lists a doubt.", "r²SCAN+rVV10": -1.44, "HSE06-D3(BJ)": -1.22, "rev-vdW-DF2": -1.02, "RPBE": 1.11}, {"member": "α-cristobalite SiO₂(101) with 4.9 NH₂ per nm²", "r²SCAN+rVV10": -0.88, "HSE06-D3(BJ)": -0.93, "rev-vdW-DF2": -0.79, "RPBE": 0.4, "ωB97M-V": -0.91}, {"member": "α-cristobalite SiO₂(101) with 4.9 single silanols per nm²", "r²SCAN+rVV10": -1.42, "HSE06-D3(BJ)": -1.42, "rev-vdW-DF2": -1.33, "RPBE": 0.04, "ωB97M-V": -1.31}, {"member": "β-Si₃N₄(0001) with 6.0 NH₂ and 6.0 NH per nm²", "note": "Its own record lists a doubt.", "r²SCAN+rVV10": -0.91, "HSE06-D3(BJ)": -0.96, "rev-vdW-DF2": -0.79, "RPBE": 0.46, "ωB97M-V": -0.94}]}, {"quantity": "the reaction energy, in eV", "methods_and_checks": [{"for": ["AlN(10-10), with one NH₂ on each top Al and one H on each top N", "Ge(100)-(2×1), with one OH and one H on each dimer, and every OH on the same side of the row", "Si(100)-(2×1), with one OH and one H on each dimer, and every OH on the same side of the row", "TiN(111), with a full layer of NH in the places of the next N", "amorphous SiO₂ with 4.1 OH per nm²", "hydroxylated anatase TiO₂(001), with 4.7 terminal OH per nm²", "hydroxylated bixbyite In₂O₃(111), with 3.4 bridging OH per nm²", "hydroxylated monoclinic HfO₂(-111), with 2.3 terminal OH and 2.3 bridging OH per nm²", "hydroxylated monoclinic HfO₂(-111), with 2.3 terminal OH, 2.3 bridging OH and 2.3 H₂O per nm²", "hydroxylated monoclinic HfO₂(001), with 7.6 bridging OH per nm²", "hydroxylated monoclinic ZrO₂(-111), with 2.3 terminal OH, 2.3 bridging OH and 2.3 H₂O per nm²", "hydroxylated rutile SnO₂(110), with 4.7 terminal OH and 4.7 bridging OH per nm²", "hydroxylated wurtzite ZnO(0001), with 5.6 bridging OH per nm²", "hydroxylated wurtzite ZnO(10-10), with 3.0 terminal OH, 3.0 bridging OH and 3.0 H₂O per nm²", "α-cristobalite SiO₂(101) with 4.9 NH₂ per nm²", "α-cristobalite SiO₂(101) with 4.9 single silanols per nm²", "β-Si₃N₄(0001) with 6.0 NH₂ and 6.0 NH per nm²"], "about": "Plane-wave PAW DFT on slabs in the DFT code, with no zero-point terms. A learned potential proposed the structures, r²SCAN+rVV10 converged them, and any other method is a single point on those. This sort of step missed our check against measurements. Against 4 measured apparent activation energies, of silanes with silica's OH and of water with Al–CH₃, with zero-point terms added, r²SCAN+rVV10 was off by 0.27 eV on average (31% of their mean size), and too low in 2. On the same structures the error was 0.26 eV (30%) in HSE06-D3(BJ), 0.28 eV (33%) in rev-vdW-DF2, 0.48 eV (56%) in RPBE. Of 5 differences over 0.3 eV between those cases, r²SCAN+rVV10 had the right sign in 3, and was off by 0.45 eV (55%) on average. One reference was measured in supercritical CO₂, and one is our slope through two measured rates. No barrier of a metal precursor, or on a nitride, was checked. As a rough test of energies, one molecule's ligand exchanges in r²SCAN+rVV10 released this share of a whole cycle's measured heat, which includes the film's condensation: 72% for Al₂O₃. RPBE has no dispersion term, so can put a state that dispersion binds, as it does a large adsorbed molecule, far too high. The methods' agreement is therefore also counted without it."}, {"for": ["Ge(100)-(2×1), with one H on each dimer atom", "Si(100)-(2×1), with one H on each dimer atom"], "about": "Plane-wave PAW DFT on slabs in the DFT code, with no zero-point terms. A learned potential proposed the structures, r²SCAN+rVV10 converged them, and any other method is a single point on those. This sort of step hasn't been checked against measurements. Where 17 of our saddles' energies from the gas were set against experiments, mostly for small molecules on silicon and metals, r²SCAN+rVV10 was off by 0.38 eV on average (70% of their mean size), and too low in 16. On the same structures the error was 0.30 eV (55%) in rev-vdW-DF2, 0.28 eV (51%) in RPBE. RPBE has no dispersion term, so can put a state that dispersion binds, as it does a large adsorbed molecule, far too high. The methods' agreement is therefore also counted without it. A value “on a cluster” is a hybrid's on the slab, corrected to the named method on a cluster that is cut from it, and so isn't independent of that hybrid's."}, {"for": ["Si₀.₅Ge₀.₅(100)-(2×1), with one H on each dimer atom"], "about": "Plane-wave PAW DFT on slabs in the DFT code, with no zero-point terms. A learned potential proposed the structures, r²SCAN+rVV10 converged them, and any other method is a single point on those. This sort of step hasn't been checked against measurements. Where 17 of our saddles' energies from the gas were set against experiments, mostly for small molecules on silicon and metals, r²SCAN+rVV10 was off by 0.38 eV on average (70% of their mean size), and too low in 16. On the same structures the error was 0.30 eV (55%) in rev-vdW-DF2, 0.28 eV (51%) in RPBE. RPBE has no dispersion term, so can put a state that dispersion binds, as it does a large adsorbed molecule, far too high. The methods' agreement is therefore also counted without it."}], "members": [{"member": "AlN(10-10), with one NH₂ on each top Al and one H on each top N", "note": "Its own record lists a doubt.", "r²SCAN+rVV10": -0.83, "HSE06-D3(BJ)": -0.89, "rev-vdW-DF2": -0.6, "RPBE": 0.73, "ωB97M-V": -0.85}, {"member": "Ge(100)-(2×1), with one H on each dimer atom", "r²SCAN+rVV10": -1.37, "HSE06-D3(BJ)": -1.65, "rev-vdW-DF2": -1.36, "RPBE": -0.54, "ωB97M-V on a cluster": -1.47}, {"member": "Ge(100)-(2×1), with one OH and one H on each dimer, and every OH on the same side of the row", "r²SCAN+rVV10": -1.21, "HSE06-D3(BJ)": -1.29, "rev-vdW-DF2": -1.11, "RPBE": -0.4, "ωB97M-V": -1.16}, {"member": "Si(100)-(2×1), with one H on each dimer atom", "r²SCAN+rVV10": -1.14, "HSE06-D3(BJ)": -1.42, "rev-vdW-DF2": -1.15, "RPBE": -0.28}, {"member": "Si(100)-(2×1), with one OH and one H on each dimer, and every OH on the same side of the row", "note": "Its own record lists a doubt.", "r²SCAN+rVV10": -1.31, "HSE06-D3(BJ)": -1.41, "rev-vdW-DF2": -1.25, "RPBE": -0.52, "ωB97M-V": -1.3}, {"member": "Si₀.₅Ge₀.₅(100)-(2×1), with one H on each dimer atom", "note": "Its own record lists a doubt.", "r²SCAN+rVV10": -1.16, "HSE06-D3(BJ)": -1.45, "rev-vdW-DF2": -1.14, "RPBE": -0.25, "ωB97M-V": -1.22}, {"member": "TiN(111), with a full layer of NH in the places of the next N", "note": "Its own record lists a doubt.", "r²SCAN+rVV10": -1.06, "rev-vdW-DF2": -0.91, "RPBE": 0.52}, {"member": "amorphous SiO₂ with 4.1 OH per nm²", "note": "It lies at whichever site of one amorphous patch its own search chose, so a difference from another member can be that of their sites.", "r²SCAN+rVV10": -1.64, "HSE06-D3(BJ)": -1.71, "rev-vdW-DF2": -1.54, "RPBE": -0.76, "ωB97M-V": -1.61}, {"member": "hydroxylated anatase TiO₂(001), with 4.7 terminal OH per nm²", "note": "Other bonds changed too, so its value isn't this step's."}, {"member": "hydroxylated bixbyite In₂O₃(111), with 3.4 bridging OH per nm²", "note": "Its own record lists a doubt. ", "r²SCAN+rVV10": -2.07, "HSE06-D3(BJ)": -2.11, "rev-vdW-DF2": -1.62, "RPBE": -0.07}, {"member": "hydroxylated monoclinic HfO₂(-111), with 2.3 terminal OH and 2.3 bridging OH per nm²", "note": "Its own record lists a doubt. Its largest rise ends at a product far above its lowest.", "r²SCAN+rVV10": -3.05, "HSE06-D3(BJ)": -3.13, "rev-vdW-DF2": -2.56, "RPBE": -0.65, "ωB97M-V": -3.09}, {"member": "hydroxylated monoclinic HfO₂(-111), with 2.3 terminal OH, 2.3 bridging OH and 2.3 H₂O per nm²", "note": "Its own record lists a doubt. Its largest rise ends at a product far above its lowest.", "r²SCAN+rVV10": -2.44, "HSE06-D3(BJ)": -2.43, "rev-vdW-DF2": -1.93, "RPBE": 0.13, "ωB97M-V": -2.37}, {"member": "hydroxylated monoclinic HfO₂(001), with 7.6 bridging OH per nm²", "note": "Its own record lists a doubt. Its largest rise ends at a product far above its lowest.", "r²SCAN+rVV10": -2.29, "HSE06-D3(BJ)": -2.27, "rev-vdW-DF2": -1.79, "RPBE": 0.12, "ωB97M-V": -2.35}, {"member": "hydroxylated monoclinic ZrO₂(-111), with 2.3 terminal OH, 2.3 bridging OH and 2.3 H₂O per nm²", "note": "Its own record lists a doubt. Its largest rise ends at a product far above its lowest.", "r²SCAN+rVV10": -2.44, "HSE06-D3(BJ)": -2.5, "rev-vdW-DF2": -1.97, "RPBE": 0.05, "ωB97M-V": -2.41}, {"member": "hydroxylated rutile SnO₂(110), with 4.7 terminal OH and 4.7 bridging OH per nm²", "note": "Its own record lists a doubt. In RPBE another of its products lies lower.", "HSE06-D3(BJ)": -1.26, "rev-vdW-DF2": -1.05, "RPBE": 0.36}, {"member": "hydroxylated wurtzite ZnO(0001), with 5.6 bridging OH per nm²", "note": "Its own record lists a doubt.", "r²SCAN+rVV10": -2.26, "HSE06-D3(BJ)": -2.19, "rev-vdW-DF2": -1.78, "RPBE": 0.0}, {"member": "hydroxylated wurtzite ZnO(10-10), with 3.0 terminal OH, 3.0 bridging OH and 3.0 H₂O per nm²", "note": "Its own record lists a doubt.", "r²SCAN+rVV10": -1.34, "HSE06-D3(BJ)": -1.26, "rev-vdW-DF2": -0.98, "RPBE": 0.25}, {"member": "α-cristobalite SiO₂(101) with 4.9 NH₂ per nm²", "r²SCAN+rVV10": -0.79, "HSE06-D3(BJ)": -0.89, "rev-vdW-DF2": -0.67, "RPBE": 0.17, "ωB97M-V": -0.84}, {"member": "α-cristobalite SiO₂(101) with 4.9 single silanols per nm²", "r²SCAN+rVV10": -1.48, "HSE06-D3(BJ)": -1.54, "rev-vdW-DF2": -1.38, "RPBE": -0.74, "ωB97M-V": -1.4}, {"member": "β-Si₃N₄(0001) with 6.0 NH₂ and 6.0 NH per nm²", "note": "Its own record lists a doubt.", "r²SCAN+rVV10": -0.69, "HSE06-D3(BJ)": -0.84, "rev-vdW-DF2": -0.58, "RPBE": 0.3, "ωB97M-V": -0.75}]}]}